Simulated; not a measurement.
{"formula": "C12H12CuN2O6S", "space_group": "C2/c", "property": "electric field gradients and quadrupole couplings", "method": {"name": "r²SCAN+rVV10", "program": "dft", "known_error": "In our tests on 74 crystals, none a known magnet or with a U, 83 quadrupole couplings lay typically 10% from the measured ones, but small ones can be far off, and in four salts with nearly degenerate d orbitals Fe's Mössbauer splittings were mostly 1.6 to 3 times too large."}, "notes": ["The gradients are for atoms at rest. Vzz is the tensor's principal value of largest size. A coupling is the size of eQVzz/h, for the isotope's tabulated quadrupole moment Q (Stone, IAEA, INDC(NDS)-0833, 2021). A site's number counts its element's sites in the structure's order.", "The gradients are those of the magnetic state, whose order, uneven filling of the orbitals or slight distortion can give a site a gradient or an asymmetry that the structure's symmetry forbids. Where it makes a site's atoms differ, the largest is given. An NQR line leaves out the hyperfine field of that order, which would split it.", "Our tests had no ²H, and no ¹⁴N in a molecule. Where water or a CH₃, NH₃ or NH₄ group turns, a measured coupling is an average, and can be far smaller.", "The remaining notes are on the crystal's structure and ground state.", "r²SCAN binds monovalent Cu in oxides too weakly against divalent Cu and the metal, by about 0.1 eV for each Cu atom in our test against measurement. So it makes Cu₂O unstable against CuO and Cu, though the real one is stable.", "Without a U, the gap in r²SCAN+rVV10 of a compound with moments on an open d shell can be several times too narrow.", "r²SCAN+rVV10 can choose the wrong magnetic order, or give one to a crystal that really has none."], "caution": "Some of these results are doubtful; see the notes after them.", "structure": {"cell": {"a": 14.703, "b": 13.683, "c": 7.009, "beta": 112.01}, "sites": [["N", "8f", 0.0917, 0.1865, 0.2632], ["H", "8f", 0.0832, 0.1492, 0.7544], ["H", "8f", 0.093, 0.4085, 0.1238], ["H", "8f", 0.0908, 0.4578, 0.325], ["H", "8f", 0.1882, 0.3866, 0.7194], ["H", "8f", 0.2139, 0.2624, 0.2758], ["H", "8f", 0.2362, 0.051, 0.7727], ["Cu", "4e", 0, 0.2956, 0.25], ["C", "8f", 0.047, 0.08, 0.7538], ["C", "8f", 0.0494, 0.0982, 0.2562], ["C", "8f", 0.0981, 0.0093, 0.2597], ["C", "8f", 0.183, 0.1901, 0.2706], ["C", "8f", 0.1952, 0.0153, 0.2692], ["C", "8f", 0.2374, 0.1056, 0.2737], ["O", "8f", 0.0408, 0.3044, 0.6269], ["O", "8f", 0.0788, 0.4289, 0.8926], ["O", "8f", 0.1007, 0.3937, 0.2693], ["S", "4e", 0, 0.6361, 0.25]], "relaxed_in": "r²SCAN+rVV10", "starting_structure": "a measured one from the Crystallography Open Database"}, "values": {"sites": {"N": {"Vzz_1e21_V_per_m2": -5.64, "asymmetry": 0.04, "isotope": "14N", "quadrupole_coupling_size_MHz": 2.79, "highest_NQR_line_MHz": 2.12}, "H1": {"Vzz_1e21_V_per_m2": 2.75, "asymmetry": 0.06, "isotope": "2H", "quadrupole_coupling_size_MHz": 0.19, "highest_NQR_line_MHz": 0.145}, "H2": {"Vzz_1e21_V_per_m2": 2.58, "asymmetry": 0.13, "isotope": "2H", "quadrupole_coupling_size_MHz": 0.178, "highest_NQR_line_MHz": 0.14}, "H3": {"Vzz_1e21_V_per_m2": 2.92, "asymmetry": 0.1, "isotope": "2H", "quadrupole_coupling_size_MHz": 0.202, "highest_NQR_line_MHz": 0.156}, "H4": {"Vzz_1e21_V_per_m2": 2.74, "asymmetry": 0.06, "isotope": "2H", "quadrupole_coupling_size_MHz": 0.189, "highest_NQR_line_MHz": 0.145}, "H5": {"Vzz_1e21_V_per_m2": 2.82, "asymmetry": 0.05, "isotope": "2H", "quadrupole_coupling_size_MHz": 0.195, "highest_NQR_line_MHz": 0.149}, "H6": {"Vzz_1e21_V_per_m2": 2.82, "asymmetry": 0.05, "isotope": "2H", "quadrupole_coupling_size_MHz": 0.195, "highest_NQR_line_MHz": 0.149}, "Cu": {"Vzz_1e21_V_per_m2": -11.9, "asymmetry": 0.02, "Vzz_axis": "at 89° to its shortest bond (to O)", "isotope": "63Cu", "quadrupole_coupling_size_MHz": 63.2, "highest_NQR_line_MHz": 31.6}, "C1": {"Vzz_1e21_V_per_m2": 3.11, "asymmetry": 0.39}, "C2": {"Vzz_1e21_V_per_m2": -2.3, "asymmetry": 0.82}, "C3": {"Vzz_1e21_V_per_m2": 2.87, "asymmetry": 0.15}, "C4": {"Vzz_1e21_V_per_m2": 3.22, "asymmetry": 0.77}, "C5": {"Vzz_1e21_V_per_m2": 3.79, "asymmetry": 0.16}, "C6": {"Vzz_1e21_V_per_m2": 3.41, "asymmetry": 0.3}, "O1": {"Vzz_1e21_V_per_m2": 13.2, "asymmetry": 0.07, "isotope": "17O", "quadrupole_coupling_size_MHz": 8.19, "highest_NQR_line_MHz": 2.45}, "O2": {"Vzz_1e21_V_per_m2": 13.5, "asymmetry": 0.19, "isotope": "17O", "quadrupole_coupling_size_MHz": 8.39, "highest_NQR_line_MHz": 2.5}, "O3": {"Vzz_1e21_V_per_m2": -10.5, "asymmetry": 0.69, "isotope": "17O", "quadrupole_coupling_size_MHz": 6.49, "highest_NQR_line_MHz": 1.81}, "S": {"Vzz_1e21_V_per_m2": -2.04, "asymmetry": 0.83, "isotope": "33S", "quadrupole_coupling_size_MHz": 3.42, "highest_NQR_line_MHz": 1.9}}}, "ground_state": {"method": "r²SCAN+rVV10", "program": "dft", "energy_above_hull_meV_per_atom": 188, "magnetic_order": "ferromagnetic", "kind_of_order_is_decided_in_this_method": false}, "notes_on_the_results": {"notes": ["By Löwdin's projections, Cu's d orbitals hold 9.28 electrons, and dxy + dx²−y² − (dxz + dyz)/2 − dz² is −0.61, with z along the axis of Vzz. These counts move charge from anions to cations, so they compare only between sites with like neighbours, and to about 0.03 electron. A positive imbalance makes Vzz more positive, but uneven p orbitals, which aren't counted, often outweigh it.", "Where the asymmetry is near 1, Vzz's sign and axis say little.", "The remaining notes are on the crystal's structure and ground state.", "The magnetic order is undecided, since the lowest states are too close to rank with confidence."]}, "run_times": {"this_property": ["r²SCAN+rVV10 single point with electric field gradients (68 atoms, 75 k-points, spin-polarised): 72 s on 16 vCPUs (AMD EPYC).", "r²SCAN+rVV10 single point (68 atoms, 75 k-points, spin-polarised): 1.8 min on 16 vCPUs (AMD EPYC).", "Together these used 47 vCPU-minutes."]}}